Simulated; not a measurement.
{"material": "amorphous SiO₂/largely crystalline HfO₂ with an oxide layer of 50% Ce and 50% Sn", "family": "dipole layers between amorphous silica and largely crystalline hafnia", "design": {"dopant": "Sn", "codopant": "Ce", "share": 50}, "added_cations_1e14_per_cm2": {"Ce": 3.63, "Sn": 3.63}, "method": "Learned potentials made this structure. NEP89 quenched the two films, and PET-MAD relaxed them, and then, with every mass set to 25 u, melted the middle of the stack at 5000 K, held it at 3200 K for 4.5 ps, cooled it to 1400 K in 9 ps and then to 100 K, and relaxed it. r²SCAN at 500 eV (PAW, Γ point, dipole correction) then relaxed it for up to 12 steps, towards 0.12 eV/Å. Atoms tagged 0 stayed where the potentials put them, and those tagged 2 moved as one body. The undoped stacks' and crystalline oxides' values were calculated beforehand in the DFT code, with the same PAW files. A threshold shift is the vacuum step of a blank, which is the same stack with a layer of HfO₂, less this stack's.", "check_against_measurements": "This method missed its check: for six elements, differences between mean shifts were 0.32 V off, where 0.25 was allowed and predicting no change gives 0.44. That supports a large change's direction, and not its size. The other quantities are unchecked. No measured shift was compared for Ce. No measured shift was compared for Sn.", "limits": "There is no silicon channel, gate metal or fixed charge, and the layer was put at the interface by hand. The potentials have no explicit long-range electrostatics. PET-MAD's energies favour large dipoles more than r²SCAN's do, so it probably exaggerates differences between layers. The slab's free faces can set its gap. The melt's height is fixed by an assumed volume for each oxide, which the added thickness mostly repeats.", "note": "This is one small glass. Its step scatters from glass to glass by 0.6 to 1.2 V, depending on the layer, so only the mean of many is a prediction. A state's shares are as the DFT code divides it among the atoms, and another division would give other shares.", "zero_of_the_shifts": "The blank only adds HfO₂ to HfO₂, which should shift nothing, yet its vacuum step lies 0.26 ± 0.05 V from that of the stack with no layer, for an unknown cause. So the zero of these shifts is unsure by about that much, and those from the blank were mostly more negative than the measured ones.", "threshold_shift_of_all_cells_V": {"mean": -0.331, "standard_error": 0.055, "cells": 119, "mean_from_the_stack_with_no_layer": -0.073}, "r2SCAN": {"vacuum_step_hafnia_less_silica_eV": -0.932, "slab_gap_eV": 1.35, "highest_filled_state_shares": {"Si": 0.0, "O": 0.95, "Hf": 0.05, "Ce": 0.0, "Sn": 0.0}, "lowest_empty_state_shares": {"Si": 0.0, "O": 0.04, "Hf": 0.0, "Ce": 0.96, "Sn": 0.0}, "threshold_shift_V": -0.909, "largest_force_left_eV_per_angstrom": 0.1, "dopants": {"Ce": {"effective_coordination_number": 4.82, "oxygen_bond_angstrom": 2.209, "share_of_its_oxygens_on_Si": 0.5, "share_of_its_oxygens_on_Hf": 0.44}, "Sn": {"effective_coordination_number": 5.0, "oxygen_bond_angstrom": 2.029, "share_of_its_oxygens_on_Si": 0.25, "share_of_its_oxygens_on_Hf": 0.75}}, "Si_O_Si_bridges": 41, "oxygens_on_one_Si": 14, "O_O_bonds": 0}, "structure_from_the_learned_potentials": {"cell_angstrom": [10.5, 10.5, 29.0], "elements": "Si O O O O Si Si O O O Si O Si O O Si Si O Si Si O O O O O O O Si O O Si O O O O O O O Si O Si Si O O Si O Si O O O O Si O O O O Si O O O Si O O Si O O Si O O Si Si Si O O O O Hf O O Hf Hf O O O O O Hf O O O O O Hf O O O Hf O O O O O O Hf O O Hf Hf Hf O O O O O Hf O O Hf Hf Hf O O Hf O O Hf O O O O Hf Hf O O Hf O Hf O Hf Hf O Hf Hf O O Ce O O O O Ce O O Sn Sn Ce O O Sn O O O O O Ce O Sn O", "tags": "111110100100100011010101010011010011110010011010100100100001111001011011112111211211121112121122212211112122121221111112222221212122112222122222111111111111111111111111", "positions_angstrom": [[10.104, 2.274, 12.148], [1.709, 0.469, 14.269], [3.783, 9.769, 13.261], [0.884, 9.214, 16.195], [10.256, 0.828, 16.128], [1.683, 9.349, 5.747], [9.147, 6.951, 9.444], [3.358, 4.165, 8.343], [4.925, 0.256, 5.505], [8.688, 8.292, 10.173], [9.61, 0.079, 5.932], [5.833, 0.377, 7.972], [4.334, 2.141, 11.231], [0.012, 7.313, 8.624], [5.95, 8.423, 5.176], [5.747, 9.278, 8.242], [8.522, 2.957, 9.627], [0.187, 3.8, 11.815], [7.364, 8.308, 6.02], [6.964, 3.849, 13.723], [2.105, 6.207, 7.591], [0.84, 8.131, 11.954], [8.967, 1.576, 5.754], [0.551, 1.031, 11.822], [4.511, 8.769, 7.296], [5.436, 8.649, 9.712], [7.072, 8.589, 7.603], [4.584, 9.181, 5.702], [8.216, 4.203, 14.701], [5.628, 1.131, 11.384], [1.116, 0.447, 8.052], [7.262, 3.88, 10.052], [8.209, 4.13, 6.444], [3.106, 8.949, 5.024], [3.307, 7.32, 14.173], [3.989, 7.6, 11.733], [8.941, 2.07, 10.926], [7.923, 10.365, 12.135], [8.014, 2.541, 6.676], [8.266, 6.064, 8.344], [4.295, 8.25, 13.224], [0.682, 6.831, 7.219], [0.907, 7.991, 6.141], [3.431, 1.779, 12.565], [6.786, 0.954, 12.526], [1.533, 2.036, 8.037], [0.454, 10.303, 15.034], [8.243, 2.182, 8.248], [1.597, 5.152, 10.098], [2.145, 10.183, 7.059], [6.48, 2.259, 6.268], [3.248, 0.696, 13.809], [10.131, 0.107, 7.489], [10.202, 5.732, 6.563], [9.754, 2.188, 13.699], [7.892, 6.78, 5.85], [8.597, 5.654, 6.794], [3.987, 2.076, 7.077], [8.492, 9.428, 5.612], [9.889, 3.791, 9.263], [6.241, 4.636, 11.066], [3.697, 6.582, 9.458], [9.651, 5.937, 10.669], [5.31, 1.259, 6.709], [0.48, 10.253, 5.053], [3.573, 2.006, 9.777], [3.064, 2.584, 8.276], [1.069, 10.29, 9.513], [6.344, 0.306, 13.983], [2.675, 5.5, 8.91], [4.819, 7.284, 10.361], [0.085, 4.64, 10.429], [3.737, 5.584, 20.283], [8.94, 0.898, 18.339], [1.97, 9.434, 22.162], [9.067, 8.852, 18.164], [7.456, 9.91, 18.382], [7.752, 5.605, 17.23], [8.969, 9.434, 22.16], [6.542, 7.172, 16.82], [1.995, 6.99, 19.937], [3.721, 9.108, 23.975], [5.326, 5.882, 18.171], [0.454, 5.663, 20.213], [0.234, 0.368, 20.163], [1.966, 1.462, 21.96], [4.196, 5.18, 14.718], [1.412, 8.519, 18.76], [3.77, 2.881, 19.972], [5.47, 4.183, 22.161], [5.437, 6.512, 15.441], [8.97, 4.186, 22.164], [5.4, 6.911, 19.916], [5.317, 0.445, 18.012], [3.719, 1.415, 23.915], [0.219, 6.668, 23.925], [3.721, 0.047, 22.444], [0.002, 6.243, 17.33], [7.22, 6.666, 23.92], [1.971, 4.186, 22.159], [0.336, 2.96, 20.127], [7.137, 2.791, 20.135], [3.755, 0.346, 20.259], [5.442, 1.733, 19.8], [0.222, 3.856, 23.974], [7.067, 0.193, 20.218], [5.469, 7.962, 23.551], [0.219, 0.049, 22.445], [0.347, 4.518, 18.525], [7.218, 3.856, 23.976], [5.517, 3.257, 18.21], [0.219, 9.11, 23.974], [8.967, 1.462, 21.964], [1.968, 3.335, 18.301], [3.742, 4.389, 18.406], [3.776, 8.164, 19.917], [6.363, 8.209, 18.695], [9.067, 2.02, 19.97], [0.127, 10.085, 18.137], [8.969, 7.962, 23.551], [8.971, 6.714, 21.966], [3.721, 6.666, 23.923], [5.469, 2.711, 23.55], [5.467, 1.461, 21.964], [0.219, 1.416, 23.917], [1.995, 1.837, 19.825], [7.218, 9.108, 23.975], [8.13, 7.289, 15.379], [5.467, 6.709, 21.967], [2.275, 5.931, 18.283], [8.97, 2.711, 23.55], [1.969, 7.963, 23.554], [8.982, 3.743, 18.765], [6.98, 5.606, 20.293], [0.22, 5.301, 22.451], [5.471, 9.433, 22.158], [3.721, 5.3, 22.449], [7.22, 1.415, 23.921], [9.391, 5.702, 15.785], [7.22, 5.298, 22.449], [1.968, 6.714, 21.97], [1.97, 2.711, 23.546], [7.221, 0.049, 22.447], [3.72, 3.857, 23.974], [9.855, 9.66, 14.034], [7.757, 8.942, 14.025], [7.352, 1.891, 16.251], [6.902, 4.946, 12.52], [0.488, 6.393, 14.702], [10.153, 3.864, 16.434], [1.92, 7.262, 16.495], [6.79, 9.454, 16.301], [3.359, 4.766, 16.366], [9.134, 2.427, 15.564], [5.779, 0.745, 15.927], [1.589, 6.418, 12.728], [2.075, 0.563, 18.208], [4.919, 3.689, 11.259], [3.507, 9.674, 18.578], [3.642, 8.48, 17.008], [4.007, 1.139, 15.192], [2.799, 4.914, 13.229], [5.554, 3.765, 14.474], [7.232, 2.448, 12.958], [10.178, 9.752, 11.053], [5.945, 6.132, 10.52], [7.106, 4.394, 18.725], [5.892, 8.152, 13.369]]}, "structure_after_r2SCAN": {"cell_angstrom": [10.5, 10.5, 29.0], "elements": "Si O O O O Si Si O O O Si O Si O O Si Si O Si Si O O O O O O O Si O O Si O O O O O O O Si O Si Si O O Si O Si O O O O Si O O O O Si O O O Si O O Si O O Si O O Si Si Si O O O O Hf O O Hf Hf O O O O O Hf O O O O O Hf O O O Hf O O O O O O Hf O O Hf Hf Hf O O O O O Hf O O Hf Hf Hf O O Hf O O Hf O O O O Hf Hf O O Hf O Hf O Hf Hf O Hf Hf O O Ce O O O O Ce O O Sn Sn Ce O O Sn O O O O O Ce O Sn O", "tags": "111110100100100011010101010011010011110010011010100100100001111001011011112111211211121112121122212211112122121221111112222221212122112222122222111111111111111111111111", "positions_angstrom": [[10.181, 2.308, 12.062], [1.766, 0.643, 14.115], [3.801, 9.857, 13.164], [0.998, 9.324, 15.967], [10.313, 0.899, 15.928], [1.683, 9.349, 5.747], [9.138, 6.974, 9.437], [3.358, 4.165, 8.343], [4.925, 0.256, 5.505], [8.698, 8.312, 10.177], [9.61, 0.079, 5.932], [5.833, 0.377, 7.972], [4.396, 2.21, 11.129], [0.012, 7.313, 8.624], [5.95, 8.423, 5.176], [5.747, 9.278, 8.242], [8.563, 2.995, 9.588], [0.215, 3.854, 11.78], [7.364, 8.308, 6.02], [7.036, 3.924, 13.633], [2.105, 6.207, 7.591], [0.954, 8.167, 11.778], [8.967, 1.576, 5.754], [0.668, 1.114, 11.7], [4.511, 8.769, 7.296], [5.432, 8.69, 9.713], [7.072, 8.589, 7.603], [4.584, 9.181, 5.702], [8.333, 4.309, 14.534], [5.707, 1.226, 11.219], [1.116, 0.447, 8.052], [7.335, 3.94, 10.04], [8.209, 4.13, 6.444], [3.106, 8.949, 5.024], [3.375, 7.408, 14.096], [4.023, 7.646, 11.691], [9.024, 2.095, 10.852], [7.972, 10.475, 12.011], [8.014, 2.541, 6.676], [8.266, 6.064, 8.344], [4.348, 8.353, 13.15], [0.682, 6.831, 7.219], [0.907, 7.991, 6.141], [3.541, 1.88, 12.482], [6.849, 1.084, 12.369], [1.533, 2.036, 8.037], [0.53, 10.402, 14.823], [8.243, 2.182, 8.248], [1.59, 5.188, 10.086], [2.145, 10.183, 7.059], [6.48, 2.259, 6.268], [3.314, 0.806, 13.702], [10.131, 0.107, 7.489], [10.202, 5.732, 6.563], [9.778, 2.173, 13.594], [7.892, 6.78, 5.85], [8.597, 5.654, 6.794], [3.987, 2.076, 7.077], [8.492, 9.428, 5.612], [9.918, 3.839, 9.205], [6.268, 4.703, 10.99], [3.687, 6.584, 9.473], [9.638, 5.959, 10.666], [5.31, 1.259, 6.709], [0.48, 10.253, 5.053], [3.572, 1.997, 9.743], [3.064, 2.584, 8.276], [1.126, 10.264, 9.489], [6.369, 0.465, 13.812], [2.675, 5.5, 8.91], [4.833, 7.31, 10.319], [0.076, 4.68, 10.394], [3.862, 5.841, 20.052], [9.081, 1.128, 18.108], [2.098, 9.71, 21.924], [9.189, 9.063, 17.94], [7.585, 10.138, 18.141], [7.866, 5.809, 17.01], [9.096, 9.71, 21.923], [6.632, 7.354, 16.6], [2.131, 7.234, 19.711], [3.848, 9.383, 23.737], [5.428, 6.122, 17.942], [0.586, 5.918, 19.98], [0.366, 0.612, 19.924], [2.093, 1.737, 21.723], [4.359, 5.236, 14.547], [1.554, 8.76, 18.547], [3.896, 3.122, 19.749], [5.597, 4.458, 21.923], [5.591, 6.596, 15.213], [9.098, 4.462, 21.926], [5.531, 7.164, 19.686], [5.426, 0.652, 17.79], [3.846, 1.691, 23.677], [0.346, 6.943, 23.687], [3.848, 0.322, 22.206], [0.125, 6.427, 17.089], [7.347, 6.942, 23.682], [2.098, 4.461, 21.921], [0.451, 3.198, 19.9], [7.258, 3.041, 19.909], [3.867, 0.596, 20.015], [5.565, 1.97, 19.575], [0.349, 4.132, 23.736], [7.202, 0.447, 19.965], [5.596, 8.237, 23.313], [0.346, 0.324, 22.207], [0.472, 4.743, 18.33], [7.345, 4.132, 23.738], [5.64, 3.487, 17.98], [0.346, 9.385, 23.736], [9.094, 1.738, 21.726], [2.096, 3.568, 18.092], [3.863, 4.617, 18.212], [3.914, 8.419, 19.673], [6.526, 8.427, 18.472], [9.184, 2.251, 19.74], [0.241, 10.292, 17.915], [9.096, 8.238, 23.313], [9.098, 6.989, 21.729], [3.848, 6.941, 23.685], [5.596, 2.986, 23.312], [5.594, 1.737, 21.726], [0.346, 1.691, 23.679], [2.114, 2.071, 19.59], [7.345, 9.383, 23.737], [8.243, 7.45, 15.15], [5.594, 6.985, 21.729], [2.408, 6.167, 18.059], [9.097, 2.986, 23.312], [2.096, 8.239, 23.316], [9.099, 3.964, 18.525], [7.107, 5.858, 20.052], [0.347, 5.576, 22.214], [5.598, 9.708, 21.92], [3.848, 5.575, 22.211], [7.347, 1.69, 23.683], [9.511, 5.863, 15.572], [7.347, 5.573, 22.211], [2.095, 6.989, 21.732], [2.097, 2.986, 23.308], [7.348, 0.324, 22.209], [3.846, 4.132, 23.736], [9.994, 9.73, 13.775], [7.823, 9.106, 13.861], [7.48, 1.97, 16.085], [6.823, 5.06, 12.481], [0.602, 6.497, 14.473], [10.308, 4.021, 16.225], [2.086, 7.412, 16.246], [6.884, 9.616, 16.077], [3.436, 4.965, 16.164], [9.252, 2.564, 15.457], [5.859, 0.924, 15.739], [1.73, 6.453, 12.55], [2.188, 0.796, 17.954], [4.944, 3.762, 11.11], [3.607, 9.906, 18.337], [3.79, 8.693, 16.777], [4.052, 1.24, 15.089], [3.024, 4.993, 13.031], [5.676, 3.744, 14.468], [7.302, 2.583, 12.77], [10.262, 9.777, 11.042], [5.989, 6.189, 10.416], [7.228, 4.622, 18.511], [5.946, 8.3, 13.244]]}, "run_times": ["melt and quench of 2 cells with the learned potential PET-MAD, 64 runs (168 atoms): 2,200 to 5,643 s each on 4 vCPUs (AMD EPYC, Intel Xeon).", "r²SCAN relaxation, 127 runs (168 atoms): 482 to 7,716 s each on 16 vCPUs (AMD EPYC, Intel Xeon).", "HSE06 single point, 4 runs (168 atoms): 494 to 1,278 s each on 16 vCPUs (AMD EPYC, Intel Xeon)."]}